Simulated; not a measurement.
{"formula": "Rb3K2NpS6", "space_group": "C2/m", "property": "refractive index and optical absorption", "method": {"name": "r²SCAN with spin–orbit coupling, by independent particles, with the shift that would give HSE06's gap without the coupling, and without excitons, local fields or phonons", "program": "dft", "known_error": "In our tests it missed 15 measured gaps of compounds of Tl, Pb or Bi by 0.4 eV on average, mostly too low, and eight refractive indices were 4% too high."}, "notes": ["Each transition is smeared by 0.1 eV, which limits how well an onset is placed.", "The remaining notes are on the crystal's structure and ground state.", "With spin–orbit coupling a gap in r²SCAN+rVV10 is usually too narrow, so it needn't be nearer the real one than the gap without."], "caution": "Some of these results are doubtful; see the notes after them.", "values": {"refractive_index_at_long_wavelengths": 2.17, "electronic_permittivity": 4.7, "refractive_index_at_589_nm": 2.29, "refractive_index_at_589_nm_by_polarisation": {"along b": 2.27, "at 34° from a": 2.29, "at 53° from c": 2.3}, "birefringence_at_long_wavelengths": 0.025, "birefringence_at_589_nm": 0.029, "abbe_number": null, "onset_of_direct_absorption_at_1_per_μm_eV": 1.71, "onset_above_band_gap_eV": 0.01, "onset_of_direct_absorption_at_10_per_μm_eV": 2.41, "direct_absorption_at_589_nm_per_μm": 0.32, "efficiency_of_an_ideal_solar_cell_0.5_μm_thick_by_direct_absorption_percent": 23.9}, "structure": {"cell": {"a": 7.644, "b": 13.033, "c": 7.682, "beta": 109.12}, "sites": [["Rb", "2a", 0, 0, 0], ["Rb", "4g", 0, 0.3192, 0], ["K", "4h", 0, 0.164, 0.5], ["Np", "2d", 0, 0.5, 0.5], ["S", "4i", 0.3025, 0, 0.7039], ["S", "8j", 0.2022, 0.3632, 0.6982]], "relaxed_in": "r²SCAN+rVV10", "starting_structure": "a calculated one from the Alexandria database"}, "ground_state": {"method": "r²SCAN+rVV10", "program": "dft", "energy_above_hull_meV_per_atom": 123, "magnetic_order": "none"}, "notes_on_the_results": {"notes": ["Every transition is moved up by 1.26 eV, which without the coupling would make the least direct gap 1.86 eV, as in HSE06. The coupling narrows r²SCAN's least direct gap by 0.15 eV, to 0.45 eV, which the shift makes 1.71 eV. It narrows r²SCAN's band gap by 0.16 eV, and the same change turns the 1.86 eV in HSE06 into 1.70 eV.", "The absorption at 589 nm is rough: near that height above the edge, a sum on this k-mesh without the coupling can give over three times the converged absorption. The absorption that is given below without the coupling is the converged one.", "Up to 9 eV, the mean ε₂, smoothed by 0.1 eV, has 6 peaks, of which the lowest in energy and the most prominent are 1.7 at 1.8 eV, 4.4 at 2.6 eV, 5.4 at 4.7 eV and 7.0 at 5.6 eV.", "Light of 589 nm lies above the direct gap, so the index there is the real part of a complex one, which we haven't tested and which can change fast with the wavelength. The mean index rises by 0.4235 from 656 to 486 nm, for an Abbe number of 3.1, which doesn't count, since the crystal absorbs at or near those wavelengths.", "Sunlight (AM1.5G) offers 22.5 mA/cm² above the band gap of 1.70 eV, of which a film 500 nm thick on a mirror, with no reflection at its front, absorbs 18.6. With only the radiative loss of a perfect absorber with that gap, a film's efficiency would be 23.9%. That is as uncertain as the absorption near the edge.", "Without the coupling, by the same functional and shift, absorption would reach 1 per μm at 2.24 eV, which is 0.38 eV above its band gap of 1.86 eV; at 589 nm the absorption would be 0.15 per μm and the index 2.62; a film's efficiency would be 17.6%.", "With an empty 5f shell, the real absorption can begin far under HSE06's gap. UO₃'s begins about 1 eV under it (Wei et al., Chem. Sci. 16, 6744, 2025), and uranyl salts absorb from 2.5 eV (Skrodzki et al., Sci. Rep. 8, 11629, 2018), though our HSE06 gives UO₂F₂ a gap of 5.0 eV. The shift exceeds the unshifted direct gap with the coupling, so the strength of the absorption near the edge is uncertain. r²SCAN misplaces the f levels of Np, so the transitions from or to them are unreliable.", "HSE06's own gap with the coupling is 1.51 eV, where this spectrum takes 1.70.", "The remaining notes are on the crystal's structure and ground state.", "At its size, the gap in r²SCAN+rVV10 is typically 20 to 40% too narrow, by our tests, and can be under half the real one."]}, "run_times": {"this_property": ["r²SCAN single point, 2 runs (12 atoms): 18 s (3×3×3 k-mesh) and 40 s (96 k-points) on 4 vCPUs (Intel Xeon).", "r²SCAN single point with band energies (12 atoms, 4×4×4 k-mesh, bands at 95 k-points): 13 s on 16 vCPUs (Intel Xeon).", "r²SCAN single point with band energies (12 atoms, 4×4×4 k-mesh, bands at 24 k-points): 40 s on 4 vCPUs (Intel Xeon).", "HSE06 single point with band energies (12 atoms, 36 k-points, bands at 4 k-points): 2.1 min on 16 vCPUs (Intel Xeon).", "r²SCAN+SOC single point with band energies (12 atoms, 36 k-points, with a search for the band edges over many further k-points): 5.5 min on 16 vCPUs (Intel Xeon).", "r²SCAN+SOC ground state and band symmetries (12 atoms, 4×4×4 k-mesh): 1.7 min on 16 vCPUs (Intel Xeon).", "r²SCAN+SOC single point with independent-particle optics (12 atoms, 5×5×5 k-mesh, 10×10×10 k-mesh for the optics, 152 empty bands): 30 min on 32 vCPUs (Intel Xeon).", "r²SCAN single point with independent-particle optics (12 atoms, 5×5×5 k-mesh, 10×10×10 k-mesh for the optics, 76 empty bands): 2.8 min on 16 vCPUs (Intel Xeon).", "r²SCAN single point with independent-particle optics (12 atoms, 100 k-points, 76 empty bands, k·p interpolation between the k-points): 17 min on 4 vCPUs (Intel Xeon).", "Together these used 20 vCPU-hours."]}}